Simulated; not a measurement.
{"formula": "NaSb", "space_group": "P2_1/c", "property": "Seebeck coefficient against doping and temperature", "of": {"carriers": "electrons"}, "method": {"name": "Boltzmann equation at a constant relaxation time, on HSE06's bands with spin–orbit coupling, as our own script fitted them to its levels and r²SCAN's", "program": "Our DFT code and BoltzTraP2 26.3.1", "known_error": "In our tests on 16 doped crystals with gaps under 1 eV in r²SCAN, it missed 66 measured coefficients by 20 μV/K in the median, and nine in ten by under 70. Our checks add no k-points between the lines that a note describes, so a value can occasionally be off by several times what they show, above all where many bands cross near an edge, as in a supercell."}, "notes": ["Each mass is that of one parabolic band with as many electrons and the same conductivity or Seebeck coefficient. Those are of the electrons alone, and count the undoped crystal's own among them.", "The values without an axis are for grains of all orientations side by side. In so low a symmetry the axes are the conductivity's principal ones, which are found anew at each doping and temperature.", "While one sign of carrier conducts, the coefficient depends on how the relaxation time changes with energy, and not on its length. The second set of values has scattering in proportion to the density of states, which in doped crystals missed measurements by more, nearly always falling short, and sometimes had the wrong sign.", "Doping only moves the Fermi level in the static crystal's bands, which is crude at 10²¹ per cm³. Phonon drag and polarons are left out, and whether the crystal can be so doped or so heated isn't calculated.", "The remaining notes are on the crystal's structure and ground state.", "Without spin–orbit coupling, a narrow gap in r²SCAN+rVV10 of a compound of Sb, Te, Hg or Tl can be too wide as well as too narrow."], "caution": "Some of these results are doubtful; see the notes after them.", "values": {"net_doping_per_cm3": [1e+18, 1e+19, 1e+20, 1e+21], "seebeck_coefficient_microvolt_per_K": {"300 K": [-414, -225, -87, -37], "600 K": [-532, -338, -170, -72], "900 K": [-457, -415, -235, -104]}, "seebeck_coefficient_with_scattering_by_density_of_states_microvolt_per_K": {"300 K": [-352, -164, -24, -1], "600 K": [-446, -250, -76, -4], "900 K": [-459, -315, -130, -21]}, "seebeck_coefficient_by_axis_microvolt_per_K": {"best conducting": {"300 K": [-413, -224, -85, -43], "600 K": [-528, -333, -164, -80], "900 K": [-523, -406, -224, -113]}, "second": {"300 K": [-420, -232, -99, -35], "600 K": [-550, -356, -189, -60], "900 K": [-492, -436, -255, -85]}, "third": {"300 K": [-408, -218, -76, -29], "600 K": [-516, -321, -153, -80], "900 K": [-303, -399, -225, -121]}}, "conductivity_over_relaxation_time_1e18_per_ohm_m_s": {"300 K": [0.079, 0.77, 6.2, 31], "600 K": [0.061, 0.6, 5.2, 29], "900 K": [0.067, 0.46, 4.2, 27]}, "conductivity_over_relaxation_time_by_axis_1e18_per_ohm_m_s": {"best conducting": {"300 K": [0.11, 1.0, 8.3, 39], "600 K": [0.081, 0.8, 6.7, 36], "900 K": [0.081, 0.59, 5.3, 34]}, "second": {"300 K": [0.069, 0.67, 6.0, 38], "600 K": [0.058, 0.58, 5.3, 34], "900 K": [0.069, 0.48, 4.5, 31]}, "third": {"300 K": [0.062, 0.6, 4.4, 15], "600 K": [0.044, 0.43, 3.4, 16], "900 K": [0.051, 0.31, 2.7, 16]}}, "undoped_seebeck_coefficient_microvolt_per_K": {"600 K": -315, "900 K": -223}, "undoped_seebeck_coefficient_with_scattering_by_density_of_states_microvolt_per_K": {"600 K": -657, "900 K": -435}, "undoped_seebeck_coefficient_by_axis_microvolt_per_K": {"best conducting": {"600 K": -450, "900 K": -270}, "second": {"600 K": -312, "900 K": -279}, "third": {"600 K": -162, "900 K": -104}}, "undoped_conductivity_over_relaxation_time_1e18_per_ohm_m_s": {"600 K": 0.0014, "900 K": 0.043}, "undoped_conductivity_over_relaxation_time_by_axis_1e18_per_ohm_m_s": {"best conducting": {"600 K": 0.0015, "900 K": 0.046}, "second": {"600 K": 0.0013, "900 K": 0.043}, "third": {"600 K": 0.0013, "900 K": 0.039}}, "undoped_carriers_of_each_sign_per_cm3": {"600 K": 1.6e+16, "900 K": 6.4e+17}, "fermi_level_above_the_conduction_band_bottom_eV": {"300 K": [-0.06, 0.01, 0.12, 0.32], "600 K": [-0.19, -0.06, 0.08, 0.3], "900 K": [-0.33, -0.17, 0.02, 0.28]}, "conductivity_mass_in_electron_masses": {"300 K": [0.36, 0.37, 0.45, 0.92], "600 K": [0.46, 0.47, 0.55, 0.98], "900 K": [0.61, 0.62, 0.68, 1.1]}, "seebeck_mass_in_electron_masses": {"300 K": [0.54, 0.55, 0.66, 1.3], "600 K": [0.68, 0.69, 0.79, 1.2], "900 K": [0.85, 0.86, 0.93, 1.3]}, "highest_power_factor_over_relaxation_time_1e10_W_per_m_K2_s": {"300 K": 5.4, "600 K": 17, "900 K": 30}, "doping_at_that_power_factor_per_cm3": {"300 K": 5e+20, "600 K": 4e+20, "900 K": 5e+20}, "seebeck_coefficient_at_that_power_factor_microvolt_per_K": {"300 K": -53, "600 K": -105, "900 K": -134}, "with_a_coefficient_of_at_least_100_microvolt_per_K": {"highest_power_factor_over_relaxation_time_1e10_W_per_m_K2_s": {"300 K": 4.8}, "doping_at_that_power_factor_per_cm3": {"300 K": 4e+19}, "seebeck_coefficient_at_that_power_factor_microvolt_per_K": {"300 K": -124}}, "gap_of_these_bands_eV": 0.89}, "structure": {"cell": {"a": 6.731, "b": 6.299, "c": 12.37, "beta": 117.12}, "sites": [["Na", "4e", 0.23, 0.0999, 0.3263], ["Na", "4e", 0.233, 0.6625, 0.5404], ["Sb", "4e", 0.2911, 0.1617, 0.6036], ["Sb", "4e", 0.3049, 0.598, 0.2966]], "relaxed_in": "r²SCAN+rVV10", "starting_structure": "a measured one from the Crystallography Open Database"}, "ground_state": {"method": "r²SCAN+rVV10", "program": "our DFT code", "energy_above_hull_meV_per_atom": 0, "magnetic_order": "none"}, "notes_on_the_results": {"notes": ["The bands are r²SCAN's, corrected by a fit to HSE06's own levels at 35 k-points. Near the edges the fit misses a point that is left out of it by about 8 meV, on average.", "The bands have a gap of 0.89 eV. HSE06 was made self-consistent on a thin k-mesh, which can widen a narrow gap by about 0.05 eV.", "Within 0.3 eV of their bottom, the conduction bands have minima at a point near k = (0.27, 0, −0.04) (2 valleys) and at a point near k = (0.5, 0.4, 0) (2 valleys, 0.22 eV higher). Here k is in the reciprocal axes of the conventional cell. Valleys with a barrier of under 15 meV between them count as one. Where two bands cross, the interpolation can make the crossing look like a valley.", "The sums count the calculated bands' states within 1.2 eV of the band edges, with BoltzTraP2's limit on the Fermi function's argument (fd._FD_XMAX) set to 60. For the second set, our script finds the mean squared velocity at each energy in bins of 0.005 meV, on up to eight randomly shifted k-meshes.", "BoltzTraP2 interpolated the bands from 868 k-points that symmetry leaves distinct, and misses further points near the edges by about 2 meV. The crystal's lattice planes lie up to 11.0 Å apart, so each k-point near a band edge was put on a line of 12 across the zone, at right angles to those planes. As a check, the sums were repeated with lines of half as many, and with a Fourier series that is smoother from one line to the next, each time with other random shifts. That changes the given tables of Seebeck coefficients and conductivities by 3% or less, with a coefficient's size taken as at least 86 μV/K and at most 500.", "The undoped crystal's own electrons and holes change the coefficient by 10 μV/K or more up to 10¹⁸ per cm³ at 900 K, and the second set's often at heavier doping and lower temperature too. Those values hang on the gap, and on giving electrons and holes the same relaxation time.", "The undoped values hang on the gap, and the coefficient above all on the assumption that electrons and holes have the same relaxation time. At 600 K they hold only for a perfect crystal, since a real one's defects can outnumber so few carriers. At 300 K so few carriers cross the gap that they aren't given.", "The highest power factor is sought among the dopings of 10¹⁷ to 10²¹ per cm³ that give the coefficient the carriers' own sign, and leave the Fermi level within 0.5 eV of the gap. At 300 K its coefficient is under 100 μV/K in size, so the carriers' own conduction of heat would leave a poor thermoelectric.", "The remaining notes are on the crystal's structure and ground state.", "Only estimates put some other structures of this formula higher, so one may still be lower. They rest partly on a stored DFT result in ABINIT's r²SCAN, shifted by a fit to the scale of our DFT code's r²SCAN+rVV10, and partly on a structure that a learned potential relaxed, and DFT didn't."]}, "run_times": {"this_property": ["Our DFT code, r²SCAN single point, 2 runs (16 atoms): 22 s (24 k-points) and 28 s (90 k-points) on 4 vCPUs.", "Our DFT code, r²SCAN single point with band energies, 4 runs (16 atoms, 48 k-points): from 12 s (bands at 10 k-points) to 1.9 min (bands at 65 k-points) on 4 vCPUs, summing to 4.3 min.", "Our DFT code, r²SCAN+SOC single point with band energies, 10 runs (16 atoms, 48 k-points): from 29 s (bands at 5 k-points) to 2.0 min (bands at 62 k-points) on 16 vCPUs (Intel Xeon), summing to 13 min.", "Gaussian-process model of a hybrid's correction to the bands, 3 runs: 2 s each on 4 vCPUs (Intel Xeon), summing to 6 s.", "Our DFT code, HSE06+SOC single point with band energies, 3 runs (16 atoms, 8 k-points, light settings): from 2.7 min to 3.6 min (both of those: bands at 9 k-points) on 32 vCPUs (Intel Xeon), summing to 9.6 min.", "Our DFT code, r²SCAN+SOC single point with band energies, 6 runs (16 atoms, 48 k-points): from 87 s to 4.3 min (both of those: bands at 76 k-points) on 16 vCPUs (Intel Xeon), summing to 13 min.", "BoltzTraP2, band interpolation and Boltzmann transport, 3 runs (16 atoms, 13 bands): from 24 s to 40 s (both of those: 868 irreducible k-points) on 4 vCPUs (Intel Xeon), summing to 1.7 min.", "BoltzTraP2, band interpolation and search for valleys (16 atoms, 13 bands, 422 irreducible k-points): 15 s on 4 vCPUs (Intel Xeon).", "Together these used 12 vCPU-hours."]}}